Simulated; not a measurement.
{"formula": "GaPO4", "space_group": "R-3", "property": "band gap", "method": {"name": "HSE06, without phonons or spin–orbit coupling, but for the values that name the coupling", "program": "dft"}, "caution": "The crystal's structure or ground state is in some doubt; see the notes after the results.", "values": {"band_gap_eV": 6.77, "gap_type": "direct", "valence_top_at": "Γ", "conduction_bottom_at": "Γ", "least_direct_gap_eV": 6.77, "band_gap_with_spin_orbit_eV": 6.77}, "measured": ["Measured on GaPO4 (P3121): band gap 7.1 eV."], "structure": {"cell": {"a": 13.738, "c": 15.501}, "sites": [["Ga", "18f", 0.0057, 0.2286, 0.405], ["P", "18f", 0.0044, 0.2286, 0.6032], ["O", "18f", 0.0049, 0.2779, 0.514], ["O", "18f", 0.0156, 0.6307, 0.9975], ["O", "18f", 0.0713, 0.9001, 0.3987], ["O", "18f", 0.0768, 0.5331, 0.296]], "relaxed_in": "r²SCAN", "starting_structure": "a calculated one from the Materials Cloud three-dimensional crystals database, as copied in the data set Massive Atomic Diversity"}, "ground_state": {"method": "r²SCAN", "program": "dft", "energy_above_hull_meV_per_atom": 41, "band_gap_eV": 5.6, "magnetic_order": "none"}, "notes_on_the_results": {"notes": ["Spin–orbit coupling doesn't change the gap in r²SCAN on this structure, and so is taken not to change HSE06's.", "The remaining notes are on the crystal's structure and ground state.", "The crystal lies 41 meV per atom above another structure of this formula, a measured one (COD 1518035) in space group P3_121."], "on_the_method": {"known_error": "In our tests on 19 crystals other than halides to which it gave over 6 eV, HSE06 missed the measured gap, mostly an edge of absorption, by 0.65 eV on average, and was usually too narrow."}}, "run_times": {"this_property": ["HSE06 single point (36 atoms, 2×2×2 k-mesh): 29 s on 32 vCPUs (Intel Xeon).", "r²SCAN+SOC single point with band energies (36 atoms, 3×3×3 k-mesh, with a search for the band edges over many further k-points): 33 s on 16 vCPUs (AMD EPYC).", "Together these used 24 vCPU-minutes.", "Of these, the runs added for a study of the band edges with spin–orbit coupling (methods run: r²SCAN+SOC) used 8.8 vCPU-minutes.", "A calculation may also rest on runs that weren't added for it."]}}